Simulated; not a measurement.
{"formula": "ThNBr", "space_group": "P4/nmm", "property": "point defect", "of": {"defect": "Br on N's site"}, "method": {"name": "HSE06 supercell at one k-point, with the atoms held where r²SCAN+rVV10 left them after a search in PBEsol, and corrected for its size", "program": "VASP 6.6.1, with our DFT code for the band gap and the permittivities, and pydefect 0.10.1 for the correction"}, "notes": ["Charges from +2 to 0 were calculated, in a supercell of 48 atoms whose images lie 11.2 Å apart. There, at one mean-value k-point, away from Γ, VASP relaxed seven defect structures with PBEsol, and then, with r²SCAN+rVV10, the best at each charge that the defect held. A relaxation stops, often at its first step in the second functional, once it is predicted to gain under 4 meV more in the first or 8 meV in the second, and that gain is counted. One that runs out of steps may have up to 50 meV left. The size correction (after Kumagai and Oba) uses a static permittivity of 11 to 25 by axis.", "Only the nearest neighbours are listed, so longer bonds may be left out.", "The remaining notes are on the crystal's structure and ground state.", "The gap in r²SCAN+rVV10 is typically 20 to 30% too narrow, by our tests."], "caution": "Some of these results are doubtful; see the notes after them.", "values": {"host_band_gap_eV": 3.63, "stable_charges": null, "transition_levels": [{"charges": "+2/+1", "above_valence_band_eV": null, "below_conduction_band_eV": null}, {"charges": "+1/0", "above_valence_band_eV": null, "below_conduction_band_eV": null}]}, "structure": {"origin_choice": 2, "cell": {"a": 4.093, "c": 7.585}, "sites": [["Th", "2c", 0.25, 0.25, 0.1514], ["N", "2a", 0.75, 0.25, 0], ["Br", "2c", 0.25, 0.25, 0.6334]], "relaxed_in": "r²SCAN+rVV10", "starting_structure": "a calculated one from the Materials Project"}, "ground_state": {"method": "r²SCAN+rVV10", "program": "our DFT code", "energy_above_hull_meV_per_atom": 0, "magnetic_order": "none"}, "notes_on_the_results": {"notes": ["VASP then ran HSE06 on two of the defect's structures and on the perfect cell, with the atoms held. Those are the states that were stable in r²SCAN or might become so, and the hybrid hasn't tested any other charge. The valence-band top is the perfect cell's highest level, moved by r²SCAN's step from its k-point to the true top, and the gap of 3.6 eV is HSE06's by our DFT code. These values leave out spin–orbit coupling, which hardly changes the ground state's gap.", "As the Fermi level rises through the gap, the defect's charge seems to go from +2 to +1, then 0. (+2/+1) isn't settled: at a charge of +1, the study in r²SCAN, with self-interaction taken out, traps its electron, and the hybrid binds it less than that study does, and by under 0.6 eV if at all, on a structure from that study. (+1/0) isn't settled: at a charge of +1, the study in r²SCAN, with self-interaction taken out, traps its electron, and the hybrid binds it less than that study does, and by under 0.6 eV if at all, on a structure from that study. It isn't known whether the defect can turn negative.", "Counting from the valence-band top, the study from r²SCAN+rVV10's energies, in the same gap, has (+2/+1) at 3.30 eV; (+1/0) not settled. That study's energy at a charge of +1 isn't plain r²SCAN's, whose self-interaction tends to spread a carrier. The trapped electron's energy is taken from its orbital, as calculated in the same structure without that carrier.", "At a charge of +2, it has 4 Th at 2.73 Å and 4 N at 2.89 Å, where N had 4 Th at 2.35 Å and 4 N at 2.89 Å.", "With self-interaction taken out, the study in r²SCAN traps an electron 0.33 eV from the conduction-band bottom, at a charge of +1. Methods can differ by half an eV or more on such a carrier, even on one structure.", "Much of the conduction-band bottom lies on Th, whose 5f levels r²SCAN+rVV10 misplaces, so the defect's levels are less sure than usual.", "These further numbers aren't settled. A state at a charge of +1 isn't counted, since a carrier is bound less than in r²SCAN with its self-interaction taken out. If it is counted, then by HSE06's own states, at +2 and +1, (+2/+1) lies 0.18 eV below the conduction-band bottom.", "HSE06 often makes so wide a gap too narrow, by a few tenths of an eV or, in the widest, by over 2 eV, so levels may lie further from one edge or both than is given, and one just inside the true gap may be missed.", "The remaining notes are on the crystal's structure and ground state.", "The crystal's strongest bonds, judged by their lengths, formed layers before its relaxation, and now form a three-dimensional network."], "on_the_method": {"known_error": "This sort of defect wasn't checked systematically, but donors' levels deeper than 0.1 eV were 0.3 eV from measured ones on average, and anion vacancies' 0.5 eV."}}, "run_times": {"this_property": ["Our DFT code, r²SCAN single point, 2 runs (6 atoms): 5 s (64 k-points) and 7 s (294 k-points) on 4 vCPUs (AMD EPYC).", "Our DFT code, r²SCAN single point with band energies, 2 runs (6 atoms, 64 k-points): 6 s (bands at 10 k-points) and 8 s (bands at 67 k-points) on 4 vCPUs (AMD EPYC).", "Our DFT code, HSE06 single point with band energies (6 atoms, 64 k-points, bands at 1 k-point): 24 s on 16 vCPUs (AMD EPYC).", "Our DFT code, r²SCAN single point with band energies (6 atoms, 144 k-points, bands at 4 k-points): 8 s on 4 vCPUs (AMD EPYC).", "Our DFT code, r²SCAN DFPT Γ-point phonons, permittivity and Born charges with their ground state (6 atoms, 64 k-points, further k-points of its own for the field's response): 33 s on 4 vCPUs (AMD EPYC).", "pydefect, finite-size charge corrections, 10 runs: 1 to 3 s each on 4 vCPUs (AMD EPYC), summing to 22 s.", "Its runs, timed or not, include those on the perfect crystal, and the semilocal search for the defect's structures."]}}